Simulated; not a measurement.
{"material": "amorphous SiO₂/largely crystalline HfO₂ with an oxide layer of 75% Ti and 25% Sn", "family": "dipole layers between amorphous silica and largely crystalline hafnia", "design": {"dopant": "Sn", "codopant": "Ti", "share": 75}, "added_cations_1e14_per_cm2": {"Sn": 1.81, "Ti": 5.44}, "method": "Learned potentials made this structure. NEP89 quenched the two films, and PET-MAD relaxed them, and then, with every mass set to 25 u, melted the middle of the stack at 5000 K, held it at 3200 K for 4.5 ps, cooled it to 1400 K in 9 ps and then to 100 K, and relaxed it. r²SCAN at 500 eV (PAW, Γ point, dipole correction) then relaxed it for up to 12 steps, towards 0.12 eV/Å. Atoms tagged 0 stayed where the potentials put them, and those tagged 2 moved as one body. The undoped stacks' and crystalline oxides' values were calculated beforehand in the DFT code, with the same PAW files. A threshold shift is the vacuum step of a blank, which is the same stack with a layer of HfO₂, less this stack's.", "check_against_measurements": "This method missed its check: for six elements, differences between mean shifts were 0.32 V off, where 0.25 was allowed and predicting no change gives 0.44. That supports a large change's direction, and not its size. The other quantities are unchecked. No measured shift was compared for Sn. Measured with Ti alone, in other stacks: about +0.25 V for 1 nm of its oxide (Maeng et al., Applied Physics Letters 96, 082905, 2010).", "limits": "There is no silicon channel, gate metal or fixed charge, and the layer was put at the interface by hand. The potentials have no explicit long-range electrostatics. PET-MAD's energies favour large dipoles more than r²SCAN's do, so it probably exaggerates differences between layers. The slab's free faces can set its gap. The melt's height is fixed by an assumed volume for each oxide, which the added thickness mostly repeats.", "note": "This is one small glass. Its step scatters from glass to glass by 0.6 to 1.2 V, depending on the layer, so only the mean of many is a prediction. A state's shares are as the DFT code divides it among the atoms, and another division would give other shares.", "zero_of_the_shifts": "The blank only adds HfO₂ to HfO₂, which should shift nothing, yet its vacuum step lies 0.26 ± 0.05 V from that of the stack with no layer, for an unknown cause. So the zero of these shifts is unsure by about that much, and those from the blank were mostly more negative than the measured ones. This layer's mean shift is negative from the blank and positive from the stack with no layer, so the calculation doesn't show which way it moves a threshold.", "threshold_shift_of_all_cells_V": {"mean": -0.15, "standard_error": 0.065, "cells": 123, "mean_from_the_stack_with_no_layer": 0.126}, "r2SCAN": {"vacuum_step_hafnia_less_silica_eV": -2.15, "slab_gap_eV": 3.117, "highest_filled_state_shares": {"O": 0.95, "Si": 0.02, "Hf": 0.0, "Ti": 0.02, "Sn": 0.0}, "lowest_empty_state_shares": {"O": 0.2, "Si": 0.0, "Hf": 0.03, "Ti": 0.77, "Sn": 0.0}, "threshold_shift_V": 1.143, "largest_force_left_eV_per_angstrom": 0.061, "dopants": {"Sn": {"effective_coordination_number": 4.82, "oxygen_bond_angstrom": 2.011, "share_of_its_oxygens_on_Si": 0.2, "share_of_its_oxygens_on_Hf": 0.4}, "Ti": {"effective_coordination_number": 4.44, "oxygen_bond_angstrom": 1.866, "share_of_its_oxygens_on_Si": 0.18, "share_of_its_oxygens_on_Hf": 0.45}}, "Si_O_Si_bridges": 44, "oxygens_on_one_Si": 8, "O_O_bonds": 0}, "structure_from_the_learned_potentials": {"cell_angstrom": [10.5, 10.5, 29.0], "elements": "O Si O Si O O O O O O Si O Si O O O O Si O Si O O O Si O O Si O O O O Si Si Si O O Si O Si O O O O O O O Si Si Si O Si O Si Si O Si O O O O Si O Si Si O O O O O O Si O O Hf O O Hf Hf Hf Hf O Hf O O Hf O Hf Hf Hf Hf O Hf O O O Hf O O Hf Hf O O O O O O O O O O O Hf Hf O O O O O Hf O Hf Hf O Hf Hf O O O Hf O O O O O O O Hf O O O O O O O Ti O Sn O Ti Ti O O O O O Ti O O O O O Ti O O O Sn Ti O", "tags": "011100111010010010100100011001100000111000110001110100000111101111111011211212222112122221111221122112222122121211212221211211122221121111121211111111111111111111111111", "positions_angstrom": [[3.092, 1.121, 7.587], [9.642, 9.006, 11.244], [5.524, 5.932, 9.423], [6.254, 7.12, 10.276], [2.183, 6.984, 5.796], [3.866, 6.94, 7.837], [1.786, 2.223, 9.597], [9.841, 8.365, 9.741], [2.518, 0.874, 11.725], [9.058, 6.115, 8.505], [1.949, 9.98, 11.062], [5.565, 9.463, 7.429], [1.804, 0.98, 8.553], [10.349, 6.086, 10.675], [3.583, 2.873, 5.773], [0.832, 9.074, 6.435], [8.449, 1.613, 10.455], [8.568, 6.41, 6.995], [2.073, 10.132, 9.441], [7.041, 9.083, 7.991], [3.903, 4.361, 8.07], [9.74, 7.986, 12.503], [1.005, 6.893, 8.108], [4.42, 4.039, 6.556], [9.868, 6.897, 6.106], [5.048, 7.499, 11.347], [5.614, 2.683, 11.472], [9.535, 0.22, 5.427], [8.294, 2.97, 8.056], [6.036, 10.368, 14.757], [2.621, 8.535, 11.508], [8.001, 0.454, 5.959], [0.483, 0.132, 6.161], [3.167, 1.306, 5.982], [6.786, 10.088, 5.221], [8.024, 4.979, 6.372], [2.171, 4.736, 12.933], [5.116, 5.283, 14.95], [5.707, 3.82, 14.526], [7.524, 7.674, 7.237], [7.779, 2.079, 5.781], [0.487, 0.898, 7.608], [6.713, 8.503, 9.487], [7.611, 6.497, 10.921], [7.997, 10.326, 7.488], [5.934, 3.531, 6.763], [3.774, 6.914, 6.192], [8.004, 2.982, 9.693], [2.533, 2.379, 11.041], [0.373, 10.035, 11.404], [7.532, 3.424, 6.704], [3.158, 6.026, 12.629], [3.947, 5.738, 8.943], [5.308, 9.598, 5.832], [4.627, 8.132, 5.481], [0.841, 7.464, 6.584], [4.285, 0.281, 5.415], [6.479, 3.281, 10.218], [4.099, 2.763, 10.948], [8.212, 9.761, 11.37], [7.753, 0.779, 11.682], [4.343, 5.45, 5.728], [10.294, 6.869, 9.254], [3.459, 7.111, 11.441], [8.886, 4.147, 10.297], [0.868, 5.491, 13.51], [1.837, 3.681, 11.726], [2.992, 6.176, 10.155], [6.155, 1.145, 11.626], [1.712, 0.873, 5.35], [8.878, 5.48, 11.179], [5.716, 3.485, 12.913], [3.811, 3.11, 21.772], [6.777, 8.298, 18.384], [9.444, 1.563, 15.594], [9.011, 8.356, 23.726], [1.277, 8.434, 18.06], [10.308, 3.105, 23.355], [2.397, 8.357, 22.254], [5.06, 3.105, 23.356], [6.532, 10.105, 21.964], [6.683, 4.838, 18.595], [5.237, 1.146, 19.8], [9.06, 6.604, 21.769], [9.295, 10.217, 19.623], [9.011, 1.358, 23.726], [10.308, 6.604, 23.354], [10.309, 10.104, 23.355], [7.645, 1.355, 22.251], [1.404, 4.975, 18.346], [2.786, 6.924, 17.984], [4.257, 2.959, 19.674], [2.693, 3.737, 14.084], [9.06, 10.104, 21.769], [3.762, 8.358, 23.73], [2.969, 2.974, 15.852], [0.624, 10.208, 14.173], [3.762, 4.862, 23.731], [2.396, 4.858, 22.255], [3.987, 6.605, 19.659], [5.185, 4.849, 19.983], [0.952, 4.856, 23.777], [3.762, 1.358, 23.729], [9.012, 4.857, 23.727], [1.283, 6.607, 21.966], [10.438, 8.496, 19.616], [9.062, 3.106, 21.768], [6.205, 8.354, 23.775], [10.485, 1.4, 19.953], [6.533, 3.105, 21.966], [0.471, 3.175, 18.182], [5.059, 10.104, 23.356], [1.492, 1.39, 18.486], [7.982, 8.341, 20.149], [6.204, 1.355, 23.777], [6.466, 8.199, 16.402], [1.282, 3.106, 21.967], [1.283, 10.107, 21.966], [7.646, 4.855, 22.251], [7.912, 1.504, 19.871], [2.395, 1.357, 22.255], [9.365, 6.672, 19.658], [2.727, 1.348, 20.14], [7.645, 8.356, 22.252], [3.99, 9.995, 19.631], [2.648, 4.922, 19.949], [9.388, 6.789, 15.062], [3.811, 10.107, 21.771], [5.059, 6.605, 23.355], [6.532, 6.605, 21.964], [3.811, 6.608, 21.771], [3.882, 8.155, 15.596], [8.149, 1.087, 13.233], [0.954, 8.356, 23.779], [5.263, 6.234, 17.882], [5.84, 3.007, 18.315], [9.428, 3.182, 19.67], [7.923, 4.804, 20.176], [10.453, 4.924, 19.937], [0.954, 1.355, 23.779], [7.872, 6.575, 18.278], [6.204, 4.854, 23.777], [5.219, 8.285, 19.671], [1.708, 1.405, 16.257], [7.768, 0.519, 14.943], [2.606, 4.868, 16.546], [4.021, 6.314, 16.256], [3.086, 2.79, 18.036], [5.23, 9.352, 15.995], [8.551, 3.092, 16.182], [5.294, 10.144, 17.784], [8.343, 3.658, 17.947], [9.927, 4.115, 15.631], [0.744, 8.716, 16.172], [8.794, 9.62, 15.322], [9.746, 5.276, 14.232], [8.772, 5.041, 12.721], [7.258, 3.768, 15.079], [4.839, 2.709, 15.374], [2.699, 8.302, 20.145], [7.221, 1.499, 16.63], [6.616, 1.164, 18.352], [0.243, 6.563, 18.064], [2.588, 10.066, 18.212], [7.788, 10.047, 18.295], [10.148, 8.444, 14.383], [0.28, 0.255, 15.819], [0.055, 10.464, 17.883]]}, "structure_after_r2SCAN": {"cell_angstrom": [10.5, 10.5, 29.0], "elements": "O Si O Si O O O O O O Si O Si O O O O Si O Si O O O Si O O Si O O O O Si Si Si O O Si O Si O O O O O O O Si Si Si O Si O Si Si O Si O O O O Si O Si Si O O O O O O Si O O Hf O O Hf Hf Hf Hf O Hf O O Hf O Hf Hf Hf Hf O Hf O O O Hf O O Hf Hf O O O O O O O O O O O Hf Hf O O O O O Hf O Hf Hf O Hf Hf O O O Hf O O O O O O O Hf O O O O O O O Ti O Sn O Ti Ti O O O O O Ti O O O O O Ti O O O Sn Ti O", "tags": "011100111010010010100100011001100000111000110001110100000111101111111011211212222112122221111221122112222122121211212221211211122221121111121211111111111111111111111111", "positions_angstrom": [[3.092, 1.121, 7.587], [9.704, 8.969, 11.246], [5.531, 5.931, 9.424], [6.286, 7.114, 10.264], [2.183, 6.984, 5.796], [3.866, 6.94, 7.837], [1.843, 2.228, 9.595], [9.877, 8.343, 9.744], [2.547, 0.875, 11.722], [9.058, 6.115, 8.505], [1.973, 9.984, 11.062], [5.565, 9.463, 7.429], [1.804, 0.98, 8.553], [10.376, 6.038, 10.642], [3.583, 2.873, 5.773], [0.832, 9.074, 6.435], [8.524, 1.556, 10.392], [8.568, 6.41, 6.995], [2.071, 10.133, 9.441], [7.041, 9.083, 7.991], [3.903, 4.361, 8.07], [9.856, 7.92, 12.474], [1.005, 6.893, 8.108], [4.42, 4.039, 6.556], [9.868, 6.897, 6.106], [5.095, 7.528, 11.334], [5.723, 2.617, 11.414], [9.535, 0.22, 5.427], [8.294, 2.97, 8.056], [6.411, 10.225, 14.593], [2.658, 8.546, 11.515], [8.001, 0.454, 5.959], [0.483, 0.132, 6.161], [3.167, 1.306, 5.982], [6.786, 10.088, 5.221], [8.024, 4.979, 6.372], [2.304, 4.742, 12.894], [5.54, 5.274, 14.734], [6.121, 3.8, 14.368], [7.524, 7.674, 7.237], [7.779, 2.079, 5.781], [0.487, 0.898, 7.608], [6.746, 8.5, 9.489], [7.634, 6.476, 10.918], [7.997, 10.326, 7.488], [5.934, 3.531, 6.763], [3.774, 6.914, 6.192], [8.045, 2.933, 9.664], [2.596, 2.373, 11.035], [0.398, 10.037, 11.406], [7.532, 3.424, 6.704], [3.277, 6.047, 12.627], [3.947, 5.738, 8.943], [5.308, 9.598, 5.832], [4.627, 8.132, 5.481], [0.841, 7.464, 6.584], [4.285, 0.281, 5.415], [6.494, 3.167, 10.097], [4.174, 2.72, 11.02], [8.266, 9.699, 11.398], [7.865, 0.742, 11.642], [4.343, 5.45, 5.728], [10.306, 6.849, 9.244], [3.515, 7.138, 11.429], [8.878, 4.103, 10.321], [1.0, 5.505, 13.473], [1.917, 3.702, 11.693], [3.013, 6.194, 10.165], [6.265, 1.089, 11.635], [1.712, 0.873, 5.35], [8.904, 5.461, 11.157], [6.046, 3.483, 12.771], [4.378, 2.981, 21.576], [7.309, 8.191, 18.169], [9.88, 1.419, 15.418], [9.578, 8.227, 23.53], [1.778, 8.297, 17.867], [10.875, 2.976, 23.158], [2.964, 8.229, 22.057], [5.627, 2.977, 23.16], [7.099, 9.977, 21.768], [7.207, 4.704, 18.407], [5.77, 1.012, 19.628], [9.628, 6.476, 21.572], [9.826, 10.085, 19.428], [9.578, 1.229, 23.53], [10.875, 6.476, 23.158], [10.876, 9.976, 23.159], [8.212, 1.227, 22.054], [1.915, 4.86, 18.195], [3.283, 6.786, 17.835], [4.773, 2.842, 19.471], [2.92, 3.723, 13.983], [9.627, 9.975, 21.573], [4.329, 8.23, 23.534], [3.372, 2.868, 15.667], [1.037, 9.976, 14.026], [4.329, 4.733, 23.534], [2.963, 4.73, 22.058], [4.533, 6.466, 19.472], [5.748, 4.726, 19.817], [1.52, 4.727, 23.58], [4.329, 1.23, 23.533], [9.579, 4.728, 23.531], [1.85, 6.479, 21.769], [10.971, 8.368, 19.434], [9.629, 2.977, 21.572], [6.772, 8.226, 23.578], [11.025, 1.261, 19.755], [7.1, 2.976, 21.769], [1.008, 3.054, 17.997], [5.626, 9.976, 23.159], [2.016, 1.249, 18.28], [8.524, 8.22, 19.945], [6.771, 1.226, 23.581], [6.872, 8.05, 16.217], [1.85, 2.977, 21.771], [1.85, 9.979, 21.77], [8.213, 4.727, 22.055], [8.45, 1.371, 19.692], [2.962, 1.228, 22.059], [9.875, 6.537, 19.459], [3.266, 1.217, 19.936], [8.212, 8.227, 22.055], [4.51, 9.857, 19.432], [3.212, 4.762, 19.759], [9.571, 6.693, 15.072], [4.378, 9.978, 21.575], [5.626, 6.476, 23.158], [7.099, 6.476, 21.768], [4.379, 6.48, 21.574], [4.24, 8.053, 15.492], [8.389, 1.119, 13.143], [1.521, 8.227, 23.582], [5.737, 6.035, 17.678], [6.36, 2.87, 18.158], [9.974, 3.049, 19.474], [8.478, 4.687, 19.973], [10.995, 4.797, 19.767], [1.521, 1.226, 23.582], [8.369, 6.45, 18.085], [6.771, 4.726, 23.58], [5.761, 8.14, 19.449], [2.154, 1.258, 16.058], [8.128, 0.383, 14.802], [3.084, 4.748, 16.409], [4.472, 6.205, 16.092], [3.61, 2.63, 17.825], [5.632, 9.216, 15.84], [8.974, 2.935, 16.001], [5.8, 10.019, 17.617], [8.853, 3.488, 17.776], [10.332, 3.963, 15.469], [1.154, 8.519, 16.008], [9.183, 9.501, 15.18], [9.875, 5.197, 14.189], [8.856, 5.037, 12.704], [7.663, 3.753, 14.976], [5.239, 2.683, 15.186], [3.257, 8.176, 19.963], [7.632, 1.371, 16.436], [7.115, 1.033, 18.205], [0.738, 6.429, 17.885], [3.102, 9.922, 18.014], [8.308, 9.934, 18.099], [10.491, 8.24, 14.305], [0.71, 0.114, 15.634], [0.56, 10.317, 17.688]]}, "run_times": ["melt and quench of 2 cells with the learned potential PET-MAD, 64 runs (168 atoms): 2,200 to 5,316 s each on 4 vCPUs (AMD EPYC, Intel Xeon).", "r²SCAN relaxation, 128 runs (168 atoms): 105 to 1,274 s each on 16 vCPUs (AMD EPYC, Intel Xeon).", "HSE06 single point, 4 runs (168 atoms): 670 to 1,073 s each on 16 vCPUs (AMD EPYC, Intel Xeon)."]}